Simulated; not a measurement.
{"molecule": "AlCl3(CO)", "what": "The cross section and rate for the ionisation of carbonyltrichloroaluminium by electrons, with its polarisability, in the gas", "formula": "CAlCl3O", "ligands": {"CO": "carbonyl"}, "about": "Each species is calculated as one molecule in vacuum, in its lowest form found. Molecules are chosen to fill series, and some have never been made.", "series": ["The ions of MCl3(CO), in the gas", "The ions of Al(CO)X3, in the gas", "The ions of AlCl3L (L neutral), in the gas"], "method": {"structure": "The lowest form found of the neutral, a singlet, from starts that the learned potential OrbMol-v2 proposed. It was relaxed in ωB97X-D3(BJ), in PySCF.", "cross_section": "The binary-encounter-Bethe (BEB) model of Kim and Rudd (Phys. Rev. A 50, 3954), a formula with no fitted constant, on the binding and kinetic energies of Hartree–Fock orbitals from PySCF 2.15.1. Those are in def2-TZVP. The level with the largest share (95%) of the orbital that ωB97X-D3(BJ)'s ion lacks is moved to ωB97M-V's vertical ionisation energy, as is any that lies above that, and the others keep Hartree–Fock's energies, which are often too deep. The rates depend strongly on those levels, so they're rougher than the peak. It's the total over all the ions that a collision gives, but leaves out excitation followed by autoionisation. Orbitals of like energies are listed together. Atoms beyond Ne have that basis uncontracted, and SBKJC core potentials, after Huo and Kim (Chem. Phys. Lett. 319, 576). Ionisation from those cores is left out.", "on_G₀W₀'s_levels": "The same sum, on ωB97X-D3(BJ)'s orbitals in that basis, with their binding energies from PySCF's G₀W₀ (density-fitted, by analytic continuation), and with no level moved. Each estimates a band of the photoelectron spectrum, without spin–orbit coupling, though beyond about 20 eV a real band often breaks up into satellites. Levels that DFT puts deeper than 40 eV only keep DFT's energies, and are marked so. A level's make-up is Löwdin's, in the free atoms' orbitals.", "dipole_and_polarisability": "ωB97M-V without its VV10 term, in PySCF, with all electrons in x2c-TZVPPall and diffuse functions. The polarisability is the electronic part alone, from the dipole in small static fields."}, "checks_against_measurements": ["On 13 measured peak cross sections of main-group molecules (etchants, CO2 and halides of Si, Ga, Ge and Sn), BEB on Hartree–Fock's levels is off by a mean of 1.54 Å² (20.6%), and it misses the limits that were set beforehand (20% in values, 50% in their differences, and 85% of those with the right sign). Its mean signed error is -9.8%, and its largest is 3.71 Å². Its differences between related molecules are 38% off, and 10 of the 11 that are clearly not zero have the right sign. On those 13, BEB on G₀W₀'s levels is off by 22.7%, and misses the limits too. On 7 more (alcohols, oxides of nitrogen and C2H2), which are too few to judge, the two are off by 12.5% and 20.6%, or 16.1% and 19.5% with a rough value for SiMe4.", "The rates, and the cross sections away from the peak, aren't checked.", "On 240 measured photoelectron bands up to 20 eV, of 50 small closed-shell molecules with no metal (matched in order), G₀W₀ is off by a mean of 0.24 eV (1.6%) and at most 1.0 eV, which passes the limit of 3% that was set beforehand. On 58 measured first bands of closed shells, many with heavy atoms, G₀W₀ is off by a mean of 0.15 eV (1.3%) and at most 0.5 eV, which passes the limit of 3% that was set beforehand. Radicals' aren't checked.", "On 16 measured polarisabilities (of hydrides, halides, three metallocenes and OsO4), ωB97M-V is off by a mean of 0.31 Å³ (3.6%), which passes the limit of 6% that was set beforehand, as do its trends. It had no case like this one, so this counts as unchecked."], "vertical_ionisation_energy_eV": {"ωB97M-V": 11.44, "PBE0-D3(BJ)": 10.97, "r²SCAN-D4": 10.69, "B2GP-PLYP-D3(BJ)": 11.3, "CCSD(T)": 11.61}, "Hartree–Fock_orbitals_[binding_eV,kinetic_eV,electrons]": [[12.3, 24.1, 2, "moved to the ionisation energy"], [13.0, 23.0, 10], [14.5, 21.8, 4], [15.9, 22.2, 2], [19.6, 54.2, 4], [19.7, 37.5, 2], [24.0, 71.0, 2], [29.6, 14.2, 6], [43.7, 79.2, 2], [311.6, 436.1, 2], [564.6, 794.4, 2]], "BEB_cross_section_Å²": {"12 eV": 0.061, "15 eV": 1.31, "20 eV": 4.52, "30 eV": 9.1, "50 eV": 12.9, "70 eV": 13.7, "100 eV": 13.3, "200 eV": 10.5, "500 eV": 6.11, "1000 eV": 3.69}, "its_peak": {"eV": 74, "Å²": 13.7}, "BEB_rate_coefficient_for_Maxwellian_electrons_m³_per_s": {"kT = 2 eV": {"value": 1.7e-16, "with_the_methods'_highest_and_lowest_ionisation_energies": [1.7e-16, 2e-16]}, "kT = 3 eV": {"value": 1.9e-15, "with_the_methods'_highest_and_lowest_ionisation_energies": [1.9e-15, 2.1e-15]}, "kT = 5 eV": {"value": 1.5e-14, "with_the_methods'_highest_and_lowest_ionisation_energies": [1.5e-14, 1.6e-14]}, "kT = 10 eV": {"value": 8.9e-14, "with_the_methods'_highest_and_lowest_ionisation_energies": [8.8e-14, 9.2e-14]}}, "on_G₀W₀'s_levels": {"G₀W₀_levels_[binding_eV,kinetic_eV,electrons,make-up]": [[11.7, 24.4, 2, "100% Cl 3p"], [12.3, 23.4, 10, "96% Cl 3p"], [13.7, 21.8, 4, "88% Cl 3p"], [14.9, 23.1, 2, "69% Cl 3p"], [18.0, 38.2, 2, "26% C 2p, 24% C 2s"], [18.8, 55.7, 4, "69% O 2p, 28% C 2p"], [21.6, 70.4, 2, "55% O 2p, 20% O 2s"], [24.9, 14.8, 4, "85% Cl 3s"], [25.4, 13.3, 2, "82% Cl 3s"], [38.0, 80.5, 2, "57% O 2s"], [285.1, 435.3, 2, "99% C 1s", "DFT's"], [527.9, 793.7, 2, "100% O 1s", "DFT's"]], "BEB_cross_section_Å²": {"12 eV": 0.0328, "15 eV": 1.84, "20 eV": 5.43, "30 eV": 10.5, "50 eV": 14.5, "70 eV": 15.2, "100 eV": 14.7, "200 eV": 11.4, "500 eV": 6.61, "1000 eV": 3.98}, "its_peak": {"eV": 71, "Å²": 15.2}, "BEB_rate_coefficient_for_Maxwellian_electrons_m³_per_s": {"kT = 2 eV": 2.3e-16, "kT = 3 eV": 2.4e-15, "kT = 5 eV": 1.8e-14, "kT = 10 eV": 1e-13}, "agreement": "Its first level, at 11.68 eV, is 2% above ωB97M-V's vertical ionisation energy. Its peak is 11% above that on Hartree–Fock's levels, and its rate at kT = 3 eV is 27% above theirs."}, "in_ωB97M-V": {"dipole_moment_D": 3.03, "mean_polarisability_Å³": 11.5}, "atoms_in_ωB97X-D3(BJ)_Å": "Al 0.000 0.000 0.000; Cl 0.113 -2.078 0.185; Cl -0.325 0.808 -1.899; Cl 0.956 1.180 1.434; C -2.056 0.239 0.766; O -3.096 0.359 1.156", "run_times": ["ωB97X-D3(BJ) relaxations of a neutral species, with its vibrations, and its single points in four functionals and with spin–orbit coupling, and its ions at that structure, its Hartree–Fock orbitals and its dipole in small fields, in PySCF (6 atoms): 472 s on 4 vCPUs (Intel Xeon).", "ωB97X-D3(BJ) single points of a neutral and its cation, with the neutral's Hartree–Fock orbitals and G0W0 levels, in PySCF (6 atoms): 95 s on 4 vCPUs (Intel Xeon)."]}